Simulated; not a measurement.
{"series": "The ions of TaClX2, in the gas", "what_changes": "the ligand X", "about": "These values are gathered from the members' own records, and the series may have further members that aren't given here. A pair of members is compared in the methods that have both. The methods disagree on it if two put it in opposite orders, each by more than any stated margin, and it's otherwise too close to tell if one is within that margin. Signs are counted likewise. A percentage is null where the mean size is within the margin. Agreement between methods doesn't show that they're right.", "quantities": [{"quantity": "the vertical ionisation energy, in eV", "methods_and_checks": ["Single points in PySCF, in a triple-zeta basis with diffuse functions (quadruple zeta for CCSD(T)), on ωB97X-D3(BJ) structures, with a shared spin–orbit shift and, unless the value is vertical, zero-point energy. A member may never have been made. The check that follows covers only the members that are marked as within it. On 24 measured vertical ionisation energies of transition metals' compounds (d⁰ and d¹⁰ halides and oxides, metallocenes and two carbonyls), ωB97M-V is off by a mean of 0.22 eV (2.3%), which passes the limit of 5% that was set beforehand, as do its trends."], "members": [{"member": "TaH2Cl (X = H)", "ωB97M-V": 8.07, "PBE0-D3(BJ)": 8.09, "r²SCAN-D4": 8.08, "B2GP-PLYP-D3(BJ)": 7.98, "CCSD(T)": 8.02}, {"member": "TaClBr2 (X = Br)", "note": "The methods disagree on the spin of TaClBr2: the singlet is lower in ωB97M-V, by up to 0.02 eV. The relaxed TaClBr2 is taken as the triplet in every method.", "ωB97M-V": 7.67, "PBE0-D3(BJ)": 7.58, "r²SCAN-D4": 7.46, "B2GP-PLYP-D3(BJ)": 7.42, "CCSD(T)": 7.5}], "agreement": {"margin": 0.05, "all methods": {"on_each_member's_sign": {"agree": 2, "disagree": 0}, "on_each_pair's_order": {"agree": 1, "disagree": 0}}, "PBE0-D3(BJ) against ωB97M-V": {"on_each_member's_sign": {"agree": 2, "disagree": 0}, "on_each_pair's_order": {"agree": 1, "disagree": 0}, "mean_difference": -0.035, "mean_absolute_difference_as_percent_of_the_mean_size": 0.7, "mean_absolute_difference_in_changes_between_members_as_percent_of_their_mean_size": 27.5}, "r²SCAN-D4 against ωB97M-V": {"on_each_member's_sign": {"agree": 2, "disagree": 0}, "on_each_pair's_order": {"agree": 1, "disagree": 0}, "mean_difference": -0.1, "mean_absolute_difference_as_percent_of_the_mean_size": 1.4, "mean_absolute_difference_in_changes_between_members_as_percent_of_their_mean_size": 55.0}, "B2GP-PLYP-D3(BJ) against ωB97M-V": {"on_each_member's_sign": {"agree": 2, "disagree": 0}, "on_each_pair's_order": {"agree": 1, "disagree": 0}, "mean_difference": -0.17, "mean_absolute_difference_as_percent_of_the_mean_size": 2.2, "mean_absolute_difference_in_changes_between_members_as_percent_of_their_mean_size": 40.0}, "CCSD(T) against ωB97M-V": {"on_each_member's_sign": {"agree": 2, "disagree": 0}, "on_each_pair's_order": {"agree": 1, "disagree": 0}, "mean_difference": -0.11, "mean_absolute_difference_as_percent_of_the_mean_size": 1.4, "mean_absolute_difference_in_changes_between_members_as_percent_of_their_mean_size": 30.0}}}, {"quantity": "the adiabatic ionisation energy, in eV", "methods_and_checks": ["Single points in PySCF, in a triple-zeta basis with diffuse functions (quadruple zeta for CCSD(T)), on ωB97X-D3(BJ) structures, with a shared spin–orbit shift and, unless the value is vertical, zero-point energy. A member may never have been made. Each ion has the lowest form that any start reached. Other isomers weren't searched for, and may lie lower. The check that follows covers only the members that are marked as within it. On 23 measured adiabatic ionisation energies of transition metals' compounds (small oxides, carbonyls, Cp compounds and three monofluorides), ωB97M-V is off by a mean of 0.22 eV (2.9%), which passes the limit of 5% that was set beforehand, as do its trends."], "members": [{"member": "TaH2Cl (X = H)", "ωB97M-V": 7.76, "PBE0-D3(BJ)": 7.76, "r²SCAN-D4": 7.74, "B2GP-PLYP-D3(BJ)": 7.7, "CCSD(T)": 7.76}, {"member": "TaClBr2 (X = Br)", "note": "The methods disagree on the spin of TaClBr2: the singlet is lower in ωB97M-V, by up to 0.02 eV. The relaxed TaClBr2 is taken as the triplet in every method.", "ωB97M-V": 7.4, "PBE0-D3(BJ)": 7.32, "r²SCAN-D4": 7.22, "B2GP-PLYP-D3(BJ)": 7.2, "CCSD(T)": 7.3}], "agreement": {"margin": 0.05, "all methods": {"on_each_member's_sign": {"agree": 2, "disagree": 0}, "on_each_pair's_order": {"agree": 1, "disagree": 0}}, "PBE0-D3(BJ) against ωB97M-V": {"on_each_member's_sign": {"agree": 2, "disagree": 0}, "on_each_pair's_order": {"agree": 1, "disagree": 0}, "mean_difference": -0.04, "mean_absolute_difference_as_percent_of_the_mean_size": 0.5, "mean_absolute_difference_in_changes_between_members_as_percent_of_their_mean_size": 22.2}, "r²SCAN-D4 against ωB97M-V": {"on_each_member's_sign": {"agree": 2, "disagree": 0}, "on_each_pair's_order": {"agree": 1, "disagree": 0}, "mean_difference": -0.1, "mean_absolute_difference_as_percent_of_the_mean_size": 1.3, "mean_absolute_difference_in_changes_between_members_as_percent_of_their_mean_size": 44.4}, "B2GP-PLYP-D3(BJ) against ωB97M-V": {"on_each_member's_sign": {"agree": 2, "disagree": 0}, "on_each_pair's_order": {"agree": 1, "disagree": 0}, "mean_difference": -0.13, "mean_absolute_difference_as_percent_of_the_mean_size": 1.7, "mean_absolute_difference_in_changes_between_members_as_percent_of_their_mean_size": 38.9}, "CCSD(T) against ωB97M-V": {"on_each_member's_sign": {"agree": 2, "disagree": 0}, "on_each_pair's_order": {"agree": 1, "disagree": 0}, "mean_difference": -0.05, "mean_absolute_difference_as_percent_of_the_mean_size": 0.7, "mean_absolute_difference_in_changes_between_members_as_percent_of_their_mean_size": 27.8}}}, {"quantity": "the adiabatic electron affinity, in eV", "methods_and_checks": ["Single points in PySCF, in a triple-zeta basis with diffuse functions (quadruple zeta for CCSD(T)), on ωB97X-D3(BJ) structures, with a shared spin–orbit shift and, unless the value is vertical, zero-point energy. A member may never have been made. Each ion has the lowest form that any start reached. Other isomers weren't searched for, and may lie lower. The check that follows covers only the members that are marked as within it. On 36 measured adiabatic electron affinities of transition metals' compounds (mostly oxides and carbonyls, with only two halides), ωB97M-V is off by a mean of 0.20 eV (9.8%), which passes the limit of 12% that was set beforehand, as do its trends."], "members": [{"member": "TaH2Cl (X = H)", "note": "The doublet of TaH2Cl⁻ lies too close to its quartet to be sure of its spin.", "ωB97M-V": 1.03, "PBE0-D3(BJ)": 1.09, "r²SCAN-D4": 1.09, "B2GP-PLYP-D3(BJ)": 0.95, "CCSD(T)": 1.04}, {"member": "TaClBr2 (X = Br)", "note": "The methods disagree on the spin of TaClBr2: the singlet is lower in ωB97M-V, by up to 0.02 eV. The relaxed TaClBr2 is taken as the triplet in every method.", "ωB97M-V": 1.61, "PBE0-D3(BJ)": 1.61, "r²SCAN-D4": 1.54, "B2GP-PLYP-D3(BJ)": 1.5, "CCSD(T)": 1.61}], "agreement": {"margin": 0.05, "all methods": {"on_each_member's_sign": {"agree": 2, "disagree": 0}, "on_each_pair's_order": {"agree": 1, "disagree": 0}}, "PBE0-D3(BJ) against ωB97M-V": {"on_each_member's_sign": {"agree": 2, "disagree": 0}, "on_each_pair's_order": {"agree": 1, "disagree": 0}, "mean_difference": 0.03, "mean_absolute_difference_as_percent_of_the_mean_size": 2.3, "mean_absolute_difference_in_changes_between_members_as_percent_of_their_mean_size": 10.3}, "r²SCAN-D4 against ωB97M-V": {"on_each_member's_sign": {"agree": 2, "disagree": 0}, "on_each_pair's_order": {"agree": 1, "disagree": 0}, "mean_difference": -0.005, "mean_absolute_difference_as_percent_of_the_mean_size": 4.9, "mean_absolute_difference_in_changes_between_members_as_percent_of_their_mean_size": 22.4}, "B2GP-PLYP-D3(BJ) against ωB97M-V": {"on_each_member's_sign": {"agree": 2, "disagree": 0}, "on_each_pair's_order": {"agree": 1, "disagree": 0}, "mean_difference": -0.095, "mean_absolute_difference_as_percent_of_the_mean_size": 7.2, "mean_absolute_difference_in_changes_between_members_as_percent_of_their_mean_size": 5.2}, "CCSD(T) against ωB97M-V": {"on_each_member's_sign": {"agree": 2, "disagree": 0}, "on_each_pair's_order": {"agree": 1, "disagree": 0}, "mean_difference": 0.005, "mean_absolute_difference_as_percent_of_the_mean_size": 0.4, "mean_absolute_difference_in_changes_between_members_as_percent_of_their_mean_size": 1.7}}}, {"quantity": "the peak of the total cross section for ionisation by electrons, in Å²", "methods_and_checks": ["The binary-encounter-Bethe (BEB) model, on PySCF's Hartree–Fock orbitals with its threshold moved to DFT's ionisation energy, or on G₀W₀'s levels from ωB97X-D3(BJ). Both have core potentials beyond Ne. On 1 measured peak cross section of a transition metal's compound, BEB on Hartree–Fock's levels is off by 0.30 Å² (2.0%), but that is too few to judge."], "members": [{"member": "TaH2Cl (X = H)", "BEB on Hartree–Fock's levels": 9.06, "BEB on G₀W₀'s levels": 10.1}, {"member": "TaClBr2 (X = Br)", "note": "The methods disagree on the spin of TaClBr2: the singlet is lower in ωB97M-V, by up to 0.02 eV. The relaxed TaClBr2 is taken as the triplet in every method.", "BEB on Hartree–Fock's levels": 15.1, "BEB on G₀W₀'s levels": 17.1}], "agreement": {"BEB on G₀W₀'s levels against BEB on Hartree–Fock's levels": {"on_each_member's_sign": {"agree": 2, "disagree": 0}, "on_each_pair's_order": {"agree": 1, "disagree": 0}, "mean_difference": 1.52, "mean_absolute_difference_as_percent_of_the_mean_size": 12.6, "mean_absolute_difference_in_changes_between_members_as_percent_of_their_mean_size": 15.9}}}, {"quantity": "the mean static electronic polarisability, in Å³", "methods_and_checks": ["ωB97M-V without its VV10 term, in PySCF, with all electrons in x2c-TZVPPall and diffuse functions. The polarisability is the electronic part alone, from the dipole in small static fields. The check that follows covers only the members that are marked as within it. On 16 measured polarisabilities (of hydrides, halides, three metallocenes and OsO4), ωB97M-V is off by a mean of 0.31 Å³ (3.6%), which passes the limit of 6% that was set beforehand, as do its trends."], "members": [{"member": "TaH2Cl (X = H)", "ωB97M-V": 9.52}, {"member": "TaClBr2 (X = Br)", "note": "The methods disagree on the spin of TaClBr2: the singlet is lower in ωB97M-V, by up to 0.02 eV. The relaxed TaClBr2 is taken as the triplet in every method.", "ωB97M-V": 15.6}]}]}